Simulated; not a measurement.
{"formula": "PtCu4", "space_group": "I4/m", "property": "surface energy and work function", "of": {"face": "(1 1 0)", "termination": "Cu, with Cu at 0.78 Å and Pt at 1.62 Å beneath it as cut"}, "method": {"name": "r²SCAN on a slab", "program": "dft", "known_error": "In our r²SCAN tests, work functions were 0.2 eV too low on average and up to 0.7 (37 faces of 16 crystals), and five elements' mean surface energies within 21% of measurement; compounds' are untested."}, "notes": ["The surface stress is rough: in our test on one face of a metal, it went from 0.8 to 1.9 N/m with the mesh and the thickness.", "The cut breaks 52.9 Cu–Cu (2.52 to 2.64 Å) and 13.2 Pt–Cu (2.59 Å) bonds per nm², for the two new faces together.", "The slab is bare and stoichiometric. A learned potential (PET-OMat) chose its cut and starting positions, from which r²SCAN relaxed it. A reconstruction may have been missed, and no other thickness was tried.", "The values leave out spin–orbit coupling."], "structure": {"cell": {"a": 5.759, "c": 3.716}, "sites": [["Pt", "2a", 0, 0, 0], ["Cu", "8h", 0.1967, 0.4042, 0]], "relaxed_in": "r²SCAN", "starting_structure": "a calculated one from the Alexandria database", "slab": {"atoms": 20, "thickness_A": 16.3, "surface_cell": {"a": 3.72, "b": 4.48, "gamma": 65.5}}}, "values": {"surface_energy_J_per_m2": 1.78, "work_function_eV": 4.41, "tensile_surface_stress_averaged_over_directions_N_per_m": 1.2, "outer_atoms_move_out_from_slab_middle_A": {"Cu": -0.16}}, "ground_state": {"method": "r²SCAN", "program": "dft", "energy_above_hull_meV_per_atom": 20, "magnetic_order": "none"}, "run_times": {"this_property": ["The learned potential PET-OMat, first guess at the structure, which DFT may not use (5 atoms): 8 s on 4 vCPUs (AMD EPYC).", "The learned potential PET-OMat, screening and relaxations of candidate slabs, 3 runs (at most 112 atoms): from 23 s (1 face) to 86 s (15 faces) on 16 vCPUs (Intel Xeon), summing to 2.2 min.", "r²SCAN relaxation in a fixed cell, 3 runs (cell with vacuum, 4 steps): from 19 s (20 atoms, 100 k-points) to 52 s (25 atoms, 81 k-points) on 16 vCPUs (AMD EPYC), summing to 1.7 min.", "r²SCAN single point, 3 runs (cell with vacuum): from 44 s (25 atoms, 169 k-points) to 50 s (20 atoms, 225 k-points) on 16 vCPUs, summing to 2.4 min.", "r²SCAN single point, 3 runs (5 atoms): from 53 s (3,224 k-points) to 3.1 min (3,549 k-points) on 4 vCPUs, summing to 7.0 min.", "Together these used 2.2 vCPU-hours.", "These runs were for 3 cuts of its faces together."]}}